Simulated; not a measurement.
{"series": "Guests making the same hops into vacancies of amorphous W₂N, in which only the guest changes", "guest": "Pt", "host": "amorphous W₂N", "what": "One Pt atom on a site of W, hopping into a vacancy of that site's element beside it. A real glass needn't diffuse by vacancies, which can close up, above all when it's warm.", "method": "Plane-wave PAW DFT in our DFT code, in neutral cells at the host's own lattice, with a Gaussian smearing of 0.1 eV and no vibrational terms. r²SCAN relaxed the atoms to about 0.025 eV/Å, and ran climbing-image elastic bands to 0.06, at the one k-point (¼, ¼, ¼) and without the program's default test that a top has only one unstable direction. Its energies are single points with a search for lower electronic states, on a shifted 2×2×2 mesh, with a smooth cutoff centred on 570 eV, and are extrapolated to no smearing. PBEsol and RPBE have the same structures, scaled to the host's volume in that functional, with no relaxation or search of their own, so a very low barrier can come out negative. They start from r²SCAN's state, or for a foreign guest from V to Ni afresh, with a moment on it.", "search": "The learned potential PET-MAD-S 1.6 tried 24 random vacancies, each with up to three of its nearest like atoms. 23 stayed open at both ends of a hop with a barrier, and each took its easiest such hop. r²SCAN ran 12 of them for the host's own atom, and these are among those that it confirmed. So they aren't a fair sample of all its sites, and probably favour that atom over a guest. A guest starts from that atom's band. The potential also relaxed three bowed paths for it, and r²SCAN ran the lowest that went another way, if that was about as low. Other neighbours' hops, and the vacancy's way back round the guest, weren't tried.", "definitions": "The substitution energy is that of exchanging a host atom for the guest, with both elements as reservoirs. It and the binding count from any lower state to which the host relaxed once its atom was put back (host_settled_by_eV). A vacancy's formation energy is against its own element too. The binding is positive where the guest makes the vacancy cheaper to form. The barrier is the path's top over its start. The activation over the host's own atom is the guest's barrier, less that atom's on the same hop and less the binding. An element's reference is its crystal, relaxed in each functional: face-centred cubic Pt; body-centred cubic W. A rate is (kT/h) exp(−barrier/kT), with that prefactor assumed, for a guest that is already at the start. It ignores the hop back, and so is no rate of diffusion. Neighbours lie within 0.45 Å of the sum of the two covalent radii. Charges and volumes are Bader's, and are null where the program warned of unstable basins at or beside the guest, and for Be, whose charges proved erratic. Moments are Hirshfeld's, and in a host that is otherwise no magnet a small one on the cell alone may be an artefact. atoms_near lists those within 3.6 Å of the guest, by their x, y and z from it in Å. band is at the one k-point, and gives each image's distance of the guest from its start in Å, and its energy in eV. Of the other bands, an unfinished one was usually stopped as too high, so its top is no saddle, and one to no well ends under 0.05 eV below its top. band's_warnings are the program's own codes. estimated_change_at_a_relaxed_volume_eV comes from the pressures and the bulk modulus, and isn't included in any value.", "lab_check": "This sort of host hasn't been checked. In metallic glasses, changes between guests in the main method's mean activation over the host's own atom missed those in measured activation energies of diffusion by 105% of their size.", "known_errors": "Sites differ, and one guest's barriers in one host scatter by a median 60% of their mean. A missed path leaves a barrier too high. Twice as many bowed paths from another seed moved 48 barriers by a mean of 0.000 eV (0.0% of their mean size). Going from the one k-point to the mesh moved 1309 barriers of voids and vacancies by a mean of 0.05 eV (5% of their mean size), and a 3×3×3 mesh then moved 16 voids' barriers by a mean of 0.02 eV (1% of their mean size). VASP's r²SCAN, on the same structures, differed from 23 barriers by a mean of 0.005 eV (0.5% of their mean size). The test of a top's order left 13 voids' barriers unchanged, 12 of them in metallic glasses. Three more, in trial cells of nitrides, gave no comparison, as the repeat found a lower start. No larger cell was tried.", "the_host": {"cells": "3 periodic cells with no surface, chosen from four or five for a low energy and no strong Bragg peak, though so small a cell can be partly ordered or demixed. Learned potentials quenched them from the melt (PET-MAD-S 1.6 at about 300 K/ps), with springs to keep hot anions from pairing. The learned PET-MAD-S 1.6 annealed each briefly and kept whichever of 520 or more local disturbances, swaps of unlike atoms among them, lowered it, and r²SCAN relaxed it to about zero stress. Such a glass can still settle further, and a deposited film can be more porous, less pure or crystalline.", "atoms_in_a_cell": {"N": 36, "W": 72}, "in_r²SCAN_without_spin": {"density_g_cm3": 16.05, "one_cell's_rough_bulk_modulus_GPa": 280, "states_at_the_Fermi_level_per_eV_and_atom": 0.44, "mean_Bader_charges_e": {"N": -1.51, "W": 0.76}}}, "over_the_hops": {"on_W_sites": {"substitution_energy_eV": {"count": 4, "mean": {"r²SCAN": -0.55, "PBEsol": -0.46, "RPBE": -0.5}, "r²SCAN's_range": [-1.05, 0.07], "r²SCAN's_standard_error": 0.23, "methods'_agreement_beyond_0.05_eV": {"on_each_member's_sign": {"agree": 4, "disagree": 0}, "on_each_pair's_order": {"agree": 6, "disagree": 0}}}, "binding_to_the_vacancy_eV": {"count": 3, "mean": {"r²SCAN": 0.07, "PBEsol": 0.08, "RPBE": 0.08}, "r²SCAN's_range": [-0.17, 0.31], "r²SCAN's_standard_error": 0.14, "methods'_agreement_beyond_0.05_eV": {"on_each_member's_sign": {"agree": 2, "disagree": 0, "too_close_to_tell": 1}, "on_each_pair's_order": {"agree": 3, "disagree": 0}}}, "barrier_eV": {"count": 4, "mean": {"r²SCAN": 1.16, "PBEsol": 1.09, "RPBE": 1.05}, "r²SCAN's_range": [0.75, 1.61], "r²SCAN's_standard_error": 0.18, "methods'_agreement_beyond_0.05_eV": {"on_each_member's_sign": {"agree": 4, "disagree": 0}, "on_each_pair's_order": {"agree": 6, "disagree": 0}}}, "activation_over_the_host's_own_atom_eV": {"count": 3, "mean": {"r²SCAN": -0.87, "PBEsol": -0.88, "RPBE": -0.88}, "r²SCAN's_range": [-1.44, -0.35], "r²SCAN's_standard_error": 0.31, "methods'_agreement_beyond_0.05_eV": {"on_each_member's_sign": {"agree": 3, "disagree": 0}, "on_each_pair's_order": {"agree": 3, "disagree": 0}}}}}, "hops": [{"hop": 1, "cell": 1, "between_sites_of": "W", "barrier_eV": {"r²SCAN": 0.75, "PBEsol": 0.68, "RPBE": 0.69}, "end_over_start_eV": {"r²SCAN": 0.42, "PBEsol": 0.39, "RPBE": 0.47}, "substitution_energy_eV": {"r²SCAN": -0.64, "PBEsol": -0.63, "RPBE": -0.63}, "binding_to_the_vacancy_eV": {"r²SCAN": -0.17, "PBEsol": -0.22, "RPBE": -0.13}, "activation_over_the_host's_own_atom_eV": {"r²SCAN": -0.35, "PBEsol": -0.25, "RPBE": -0.41}, "barrier_of_the_host's_own_atom_eV": {"r²SCAN": 1.28, "PBEsol": 1.15, "RPBE": 1.23}, "vacancy's_formation_energy_with_no_guest_eV": {"r²SCAN": 0.19, "PBEsol": 0.34, "RPBE": 0.08}, "log10_of_the_hop's_rate_per_s": {"100 °C": {"r²SCAN": 2.8, "PBEsol": 3.7, "RPBE": 3.6, "spread": 0.9}, "400 °C": {"r²SCAN": 7.5, "PBEsol": 8.1, "RPBE": 8.0, "spread": 0.6}}, "in_r²SCAN": {"with_no_vacancy": {"distance_from_the_site_Å": 0.6, "neighbours": {"N": {"count": 1, "shortest_Å": 2.52, "mean_Å": 2.52}, "W": {"count": 10, "shortest_Å": 2.57, "mean_Å": 2.79}}, "charge_e": -1.11, "volume_Å³": 17.6, "moment_μB": 0.0}, "at_the_start": {"neighbours": {"N": {"count": 1, "shortest_Å": 2.45, "mean_Å": 2.45}, "W": {"count": 8, "shortest_Å": 2.54, "mean_Å": 2.78}}, "charge_e": -0.88, "volume_Å³": 19.5, "moment_μB": 0.0, "atoms_near": "N -0.89 1.26 1.90; W 0.59 -1.68 -1.82; W -0.04 -0.54 2.54; W 2.37 0.91 -0.83; N -0.92 -0.43 -2.50; W -2.07 1.06 -1.42; W 0.95 2.19 1.44; W 0.26 2.65 -1.06; W 1.24 -2.47 1.08; W 2.70 -0.35 1.52; N -1.98 -1.32 2.35; W -1.69 2.89 0.83; W -2.83 0.46 1.93; W 0.69 0.71 -3.40"}, "at_the_top": {"neighbours": {"N": {"count": 1, "shortest_Å": 2.47, "mean_Å": 2.47}, "W": {"count": 8, "shortest_Å": 2.55, "mean_Å": 2.85}}, "charge_e": -0.83, "volume_Å³": 20.6, "moment_μB": 0.0, "atoms_near": "N -0.14 0.27 -2.45; W 1.42 -1.00 -1.86; W 0.82 0.26 2.45; W -1.39 1.81 -1.37; N -0.10 2.02 1.91; N -1.13 -0.62 2.50; W 2.05 -1.73 1.09; W -1.63 -1.15 -2.12; W -2.00 1.14 1.91; W 0.12 -2.93 -0.67; W 2.85 1.28 -0.61; N -1.92 -2.56 -0.75"}, "moving_most_across_the_top": "the guest", "at_the_end": {"neighbours": {"N": {"count": 1, "shortest_Å": 2.17, "mean_Å": 2.17}, "W": {"count": 8, "shortest_Å": 2.68, "mean_Å": 2.84}}, "charge_e": -0.79, "volume_Å³": 21.0, "moment_μB": 0.0}, "jump_Å": 1.91, "neighbours_left_behind": 5, "other_atoms_that_moved_over_1_Å": [], "band": [[0.0, 0.0], [0.2, 0.14], [0.6, 0.55], [1.0, 0.71], [1.4, 0.53], [1.7, 0.42], [1.9, 0.43]], "band's_warnings": ["neb_end_point"], "moved_with_spin": false, "rise_in_the_cell's_pressure_from_start_to_top_GPa": -0.22, "estimated_change_at_a_relaxed_volume_eV": {"barrier": -0.01}}}, {"hop": 2, "cell": 1, "between_sites_of": "W", "doubts": ["Some of these results are doubtful; see the notes after them."], "barrier_eV": {"r²SCAN": 1.05, "PBEsol": 0.9, "RPBE": 0.9}, "end_over_start_eV": {"r²SCAN": 1.03, "PBEsol": 0.86, "RPBE": 0.88}, "substitution_energy_eV": {"r²SCAN": -0.58, "PBEsol": -0.57, "RPBE": -0.52}, "binding_to_the_vacancy_eV": {"r²SCAN": 0.07, "PBEsol": 0.04, "RPBE": 0.08}, "activation_over_the_host's_own_atom_eV": {"r²SCAN": -0.81, "PBEsol": -0.74, "RPBE": -0.79}, "barrier_of_the_host's_own_atom_eV": {"r²SCAN": 1.79, "PBEsol": 1.6, "RPBE": 1.62}, "vacancy's_formation_energy_with_no_guest_eV": {"r²SCAN": 1.09, "PBEsol": 1.42, "RPBE": 1.06}, "log10_of_the_hop's_rate_per_s": {"100 °C": {"r²SCAN": -1.3, "PBEsol": 0.7, "RPBE": 0.7, "spread": 2.0}, "400 °C": {"r²SCAN": 5.3, "PBEsol": 6.4, "RPBE": 6.4, "spread": 1.1}}, "in_r²SCAN": {"with_no_vacancy": {"distance_from_the_site_Å": 0.3, "neighbours": {"W": {"count": 11, "shortest_Å": 2.62, "mean_Å": 2.85}}, "charge_e": -1.3, "volume_Å³": 19.4, "moment_μB": 0.0}, "at_the_start": {"neighbours": {"W": {"count": 11, "shortest_Å": 2.56, "mean_Å": 2.91}}, "charge_e": -1.25, "volume_Å³": 21.1, "moment_μB": 0.0, "atoms_near": "W -1.76 1.55 1.03; W 2.07 -1.09 -1.24; W 2.37 0.36 1.42; W -2.15 -1.42 1.07; W 0.67 -2.35 1.40; W 0.83 1.26 -2.46; W -0.35 -2.67 -1.07; W -0.46 -0.16 2.88; W 0.62 2.27 2.11; W 0.16 3.21 -0.39; W -0.76 -0.73 -3.11; N 2.01 2.55 -1.12; N -1.00 -2.24 2.61"}, "at_the_top": {"neighbours": {"W": {"count": 10, "shortest_Å": 2.54, "mean_Å": 2.96}}, "charge_e": -0.99, "volume_Å³": 21.0, "moment_μB": 0.0, "atoms_near": "W -0.04 1.15 2.27; W 0.71 -1.25 -2.18; W 2.24 0.87 -1.33; W -1.50 -2.35 -0.30; W -0.57 -1.72 2.17; W -2.59 0.34 1.40; N -1.33 2.42 -1.28; N -3.01 -0.17 -0.57; W -2.07 -0.66 -2.23; W 1.14 -3.10 0.07; W -1.36 2.96 0.67; W 1.65 2.89 0.75; N -2.51 -1.81 1.44; W -0.92 1.46 -3.04; W 3.30 -1.39 -0.06"}, "moving_most_across_the_top": "the guest", "at_the_end": {"neighbours": {"W": {"count": 10, "shortest_Å": 2.56, "mean_Å": 2.94}}, "charge_e": -0.97, "volume_Å³": 20.7, "moment_μB": 0.0}, "jump_Å": 2.09, "neighbours_left_behind": 6, "other_atoms_that_moved_over_1_Å": [], "band": [[0.0, 0.0], [0.4, 0.13], [0.7, 0.27], [1.1, 0.55], [1.6, 0.94], [1.9, 1.06], [2.1, 1.03]], "moved_with_spin": false, "rise_in_the_cell's_pressure_from_start_to_top_GPa": -0.22, "estimated_change_at_a_relaxed_volume_eV": {"barrier": -0.01}}, "notes_on_the_results": {"doubts": ["The end lies under 0.05 eV below the top, on the band or in the single points, so the guest may fall straight back."]}}, {"hop": 3, "cell": 2, "between_sites_of": "W", "barrier_eV": {"r²SCAN": 1.61, "PBEsol": 1.58, "RPBE": 1.5}, "end_over_start_eV": {"r²SCAN": 1.36, "PBEsol": 1.44, "RPBE": 1.44}, "substitution_energy_eV": {"r²SCAN": 0.07, "PBEsol": 0.3, "RPBE": 0.07}, "binding_to_the_vacancy_eV": {"r²SCAN": 0.31, "PBEsol": 0.43, "RPBE": 0.29}, "activation_over_the_host's_own_atom_eV": {"r²SCAN": -1.44, "PBEsol": -1.64, "RPBE": -1.44}, "barrier_of_the_host's_own_atom_eV": {"r²SCAN": 2.74, "PBEsol": 2.79, "RPBE": 2.66}, "vacancy's_formation_energy_with_no_guest_eV": {"PBEsol": 0.62, "RPBE": 0.01}, "log10_of_the_hop's_rate_per_s": {"100 °C": {"r²SCAN": -8.8, "PBEsol": -8.5, "RPBE": -7.4, "spread": 1.4}, "400 °C": {"r²SCAN": 1.1, "PBEsol": 1.3, "RPBE": 1.9, "spread": 0.8}}, "in_r²SCAN": {"with_no_vacancy": {"distance_from_the_site_Å": 0.5, "neighbours": {"N": {"count": 1, "shortest_Å": 2.1, "mean_Å": 2.1}, "W": {"count": 11, "shortest_Å": 2.73, "mean_Å": 2.95}}, "charge_e": -0.89, "volume_Å³": 19.4, "moment_μB": 0.0}, "at_the_start": {"neighbours": {"N": {"count": 1, "shortest_Å": 2.16, "mean_Å": 2.16}, "W": {"count": 10, "shortest_Å": 2.73, "mean_Å": 2.92}}, "charge_e": -0.89, "volume_Å³": 20.5, "moment_μB": 0.0}, "at_the_top": {"neighbours": {"N": {"count": 1, "shortest_Å": 2.52, "mean_Å": 2.52}, "W": {"count": 6, "shortest_Å": 2.51, "mean_Å": 2.69}}, "charge_e": -0.78, "volume_Å³": 20.2, "moment_μB": 0.0}, "moving_most_across_the_top": "the guest", "at_the_end": {"neighbours": {"N": {"count": 3, "shortest_Å": 2.24, "mean_Å": 2.29}, "W": {"count": 6, "shortest_Å": 2.6, "mean_Å": 2.8}}, "charge_e": -0.35, "volume_Å³": 18.9, "moment_μB": 0.0}, "jump_Å": 2.39, "neighbours_left_behind": 8, "other_atoms_that_moved_over_1_Å": ["N 1.6"], "band": [[0.0, 0.0], [0.3, 0.35], [0.5, 1.21], [0.8, 0.89], [1.0, 0.91], [1.2, 1.21], [1.4, 1.29], [1.9, 1.67], [2.4, 1.46], [2.4, 1.33], [2.4, 1.38]], "band's_warnings": ["neb_end_point"], "moved_with_spin": false, "rise_in_the_cell's_pressure_from_start_to_top_GPa": -0.18, "estimated_change_at_a_relaxed_volume_eV": {"barrier": 0.0}}, "notes_on_the_results": {"doubts": ["At the end, a host atom lies over 1 Å from its place in the hop of the host's own atom."]}}, {"hop": 4, "cell": 3, "between_sites_of": "W", "no_binding": "The guest's places with and without the vacancy are 1.2 Å apart, so the difference between two sites might count as binding.", "doubts": ["Some of these results are doubtful; see the notes after them."], "barrier_eV": {"r²SCAN": 1.23, "PBEsol": 1.18, "RPBE": 1.09}, "end_over_start_eV": {"r²SCAN": 1.22, "PBEsol": 1.24, "RPBE": 1.16}, "substitution_energy_eV": {"r²SCAN": -1.05, "PBEsol": -0.91, "RPBE": -0.92}, "barrier_of_the_host's_own_atom_eV": {"r²SCAN": 0.93, "PBEsol": 0.78, "RPBE": 0.89}, "vacancy's_formation_energy_with_no_guest_eV": {"PBEsol": 1.9, "RPBE": 1.42}, "log10_of_the_hop's_rate_per_s": {"100 °C": {"r²SCAN": -3.7, "PBEsol": -3.1, "RPBE": -1.9, "spread": 1.8}, "400 °C": {"r²SCAN": 3.9, "PBEsol": 4.3, "RPBE": 5.0, "spread": 1.1}}, "in_r²SCAN": {"with_no_vacancy": {"distance_from_the_site_Å": 0.1, "neighbours": {"W": {"count": 11, "shortest_Å": 2.64, "mean_Å": 2.86}}, "charge_e": -1.26, "volume_Å³": 19.8, "moment_μB": 0.0}, "at_the_start": {"neighbours": {"W": {"count": 8, "shortest_Å": 2.61, "mean_Å": 2.74}}, "charge_e": -1.3, "volume_Å³": 21.6, "moment_μB": 0.0, "atoms_near": "W -0.63 -0.89 -2.37; W -1.53 -0.71 2.03; W 1.94 -0.99 1.48; W 1.69 2.05 0.42; W -0.14 -2.70 0.26; W 0.57 1.57 -2.16; W -1.11 1.95 1.74; W 2.90 -0.03 -0.98; N 0.34 3.11 -0.86; N -0.62 -2.78 -1.81; N -2.43 2.36 -0.34"}, "at_the_top": {"neighbours": {"N": {"count": 1, "shortest_Å": 2.46, "mean_Å": 2.46}, "W": {"count": 7, "shortest_Å": 2.59, "mean_Å": 2.81}}, "charge_e": -0.85, "volume_Å³": 20.9, "moment_μB": 0.0, "atoms_near": "N -1.59 1.83 -0.40; W 0.12 -1.23 -2.27; W 0.42 -2.58 0.25; W -0.89 -1.08 2.24; W -0.30 1.64 2.10; W 1.32 1.25 -2.04; N 1.07 2.79 -0.70; W 2.50 1.74 0.41; N -3.16 -0.51 -0.48; W -2.40 -2.32 0.11; N -1.31 -0.63 -3.28; N 0.16 -3.11 -1.78"}, "moving_most_across_the_top": "the guest", "at_the_end": {"neighbours": {"N": {"count": 1, "shortest_Å": 2.14, "mean_Å": 2.14}, "W": {"count": 7, "shortest_Å": 2.63, "mean_Å": 2.85}}, "charge_e": -0.69, "volume_Å³": 20.4, "moment_μB": 0.0}, "jump_Å": 1.31, "neighbours_left_behind": 3, "other_atoms_that_moved_over_1_Å": [], "band": [[0.0, 0.0], [0.1, 0.03], [0.2, 0.09], [0.4, 0.15], [0.4, 0.12], [0.4, 0.12], [0.3, 0.26], [0.3, 0.52], [0.5, 1.07], [0.9, 1.28], [1.3, 1.24]], "moved_with_spin": false, "rise_in_the_cell's_pressure_from_start_to_top_GPa": 0.13, "estimated_change_at_a_relaxed_volume_eV": {"barrier": 0.01}}, "notes_on_the_results": {"doubts": ["The end lies under 0.05 eV below the top, on the band or in the single points, so the guest may fall straight back."]}}], "run_times": ["r²SCAN relaxations and elastic bands in our DFT code, for a hop into a vacancy, 4 runs (107 atoms): 28 to 108 s each on one H200.", "searches for lower electronic states, and single points in r²SCAN, PBEsol and RPBE, in our DFT code, 11 runs (107 to 108 atoms): 35 to 108 s each on one H200.", "a search for paths on the learned potential PET-MAD-S 1.6, 4 runs (107 atoms): 89 to 853 s each on 4 vCPUs (AMD EPYC).", "r²SCAN relaxations and elastic bands in our DFT code, for a hop into a vacancy, 4 runs (107 atoms): 315 to 1,419 s each on 16 vCPUs (AMD EPYC).", "r²SCAN relaxations in our DFT code, of a guest on the host's site, 4 runs (108 atoms): 195 to 411 s each on 8 vCPUs (AMD EPYC, Intel Xeon).", "searches for lower electronic states, and single points in r²SCAN, PBEsol and RPBE, in our DFT code, 4 runs (108 atoms): 729 to 899 s each on 16 vCPUs (AMD EPYC).", "r²SCAN relaxation of an element's crystal in our DFT code, 2 runs (1 atoms): 10 to 20 s each on 8 vCPUs (AMD EPYC).", "PBEsol relaxation of an element's crystal in our DFT code, 2 runs (1 atoms): 7 to 20 s each on 8 vCPUs (AMD EPYC).", "RPBE relaxation of an element's crystal in our DFT code, 2 runs (1 atoms): 7 to 13 s each on 8 vCPUs (AMD EPYC)."]}